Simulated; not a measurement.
{"formula": "TmMnO3", "space_group": "P6_3cm", "property": "magnetic ordering temperature, exchange couplings and magnons", "method": {"name": "r²SCAN linear response, with a classical Monte Carlo", "program": "Our DFT code and UppASD 6.0.2", "known_error": "On insulators it came within a fifth of the measured ordering temperature for 10 of 16 in our first test, but within a quarter for only 3 of 11 in a second, where it gave 0.5 to 5 times the measured one."}, "notes": ["These values belong to the calculated collinear order, which may well not be the real one, and another order would have others.", "The spins are turned slightly, with all the electrons free to relax, and the energy is mapped on E = −Σ J e·e over pairs of unit vectors, so a positive J favours parallel spins.", "The response is on a k-mesh of 75 points, with 312 empty bands and a smearing of 0.05 eV.", "The response leaves out the U with which the crystal was relaxed.", "The model leaves out anisotropy, which can hold a collinear order against a small gain.", "The Curie–Weiss temperature is much rougher than an ordering temperature, and can have the wrong sign where couplings compete.", "A coupling's neighbours are the number of such pairs that an atom of its first site has, on average.", "With the same couplings, quantum spins S would have mean-field and Curie–Weiss temperatures (S + 1)/S times as large as these classical ones.", "For Cr, Mn, Fe and Ni, r²SCAN's couplings are about 1.1 to 1.7 times too strong (judging by Alaei et al., arXiv:2504.15764). Classical spins order too low, which partly hides that in the temperature.", "The remaining notes are on the crystal's structure and ground state.", "Tm is calculated as trivalent, with its 4f electrons held in the core, so their moment and levels are left out. Its PAW file is pslibrary's, regenerated with an added f projector that was set by agreement with VASP.", "Tm's empty 4f level may really lie below the conduction band, and narrow the gap.", "In our tests on oxides, the gap in r²SCAN with a U missed measured ones by 0.5 eV on average, and was about as often too wide as too narrow.", "r²SCAN+U can choose the wrong magnetic order, or give one to a crystal that really has none."], "caution": "Some of these results are doubtful; see the notes after them.", "structure": {"cell": {"a": 6.046, "c": 11.359}, "sites": [["Tm", "2a", 0, 0, 0], ["Tm", "4b", "1/3", "2/3", 0.0454], ["Mn", "6c", 0.3335, 0, 0.2758], ["O", "2a", 0, 0, 0.3014], ["O", "4b", "1/3", "2/3", 0.254], ["O", "6c", 0.3048, 0, 0.1111], ["O", "6c", 0.3614, 0, 0.4401]], "relaxed_in": "r²SCAN+U (U = 1.7 eV on Mn)", "starting_structure": "a calculated one from the Materials Project"}, "values": {"curie_temperature_without_4f_moments_K": null, "mean_field_temperature_without_4f_moments_K": null, "curie_weiss_temperature_without_4f_moments_K": -274, "model_keeps_the_order": false, "magnon_bandwidth_meV": null, "mean_spins_with_what_they_induce_μB": {"Mn": 3.86}, "chief_couplings": [{"pair": "Mn–Mn", "distance_Å": 3.49, "neighbours": 6, "spins": "67% opposed", "J_meV": -13.3}, {"pair": "Mn–Mn", "distance_Å": 6.05, "neighbours": 6, "spins": "parallel", "J_meV": {"from": 0.6, "to": 1.1}}, {"pair": "Mn–Mn", "distance_Å": 6.97, "neighbours": 6, "spins": "67% opposed", "J_meV": 0.6}, {"pair": "Mn–Mn", "distance_Å": 6.97, "neighbours": 6, "spins": "44% opposed", "J_meV": -0.1}]}, "measured": ["The measured magnetic order of its Mn atoms is antiferromagnetic, with neighbouring spins about 120° apart, at low temperature (quoted by Massa et al., Journal of Physics: Condensed Matter, 2014).", "The measured Néel temperature of its Mn atoms is about 84 K (quoted by Massa et al., Journal of Physics: Condensed Matter, 2014).", "A real order can be non-collinear, or repeat over a longer distance than any of the few arrangements that are calculated."], "ground_state": {"method": "r²SCAN+U", "program": "our DFT code", "energy_above_hull_meV_per_atom": 0, "magnetic_order_without_4f_moments": "ferrimagnetic", "kind_of_order_is_decided_in_this_method": false}, "notes_on_the_results": {"notes": ["In this calculation it is an insulator. The 4f spins of Tm are left out, since those electrons are held in the core. So these results are for the other spins alone. In the real crystal the 4f spins couple to those, which can change the order, its temperature and its magnons, most where the other spins' own couplings are weak.", "All of one atom's couplings add up to: Mn +36.7 meV. In such a sum each counts as positive where it favours this order. The model fades them out between 7 and 14 Å, and each sum is of the faded ones, though the chief couplings are given whole. Pairs that the crystal's symmetry relates have different couplings in this order, which no Heisenberg model on a rigid lattice would give. The couplings are therefore averaged, and then add up to: Mn +30.7 meV. In the model, parallel spins lie 51 meV per spin above this order, with the structure held.", "Cooled in UppASD, the model ends in a spiral or canted state, 6.4 meV per spin below this order. That gain is 29.3% of the cooled state's energy. In that state the Mn–Mn pairs at 3.49 Å that are parallel in this order have a mean cosine of −0.50, and the Mn–Mn pairs at 3.49 Å that are opposed in this order have a mean cosine of −0.50. That is for the averaged couplings. With those that were calculated, a small turn lowers this order's energy markedly, so a canted state or another order may lie lower.", "In a classical Monte Carlo (UppASD) the cooled state orders at 60 K, against 168 K in mean field. Since that state isn't the collinear order that was calculated, neither of its temperatures is given as a value. Couplings from small turns may not hold so far from the calculated order, so they suggest only that turning some spins would lower it. In one direction its order has next to no stiffness, since its layers or chains are hardly coupled or since couplings cancel, and a lone layer or chain of such spins never quite orders. So the Monte Carlo's figure is only an estimate: the temperature at which the order spreads across the finite sample that was simulated, or across one of its layers. Whether and where the real crystal orders would depend on its anisotropy and on quantum fluctuations, which are left out. In a ferrimagnet the Curie–Weiss temperature describes only the susceptibility far above the transition, and says little about the transition itself.", "The remaining notes are on the crystal's structure and ground state.", "The magnetic order is undecided, since the lowest states are too close to rank with confidence.", "The gap depends on the order: in r²SCAN+U and on the same k-points, another state, with opposed spins and no net moment, has a gap that is 0.05 eV wider."]}, "run_times": {"this_property": ["Our DFT code, r²SCAN single point (30 atoms, 48 k-points, spin-polarised, light settings): 32 s on 16 vCPUs (AMD EPYC).", "Our DFT code, r²SCAN single point with exchange couplings (30 atoms, 75 k-points, spin-polarised): 14 min on 16 vCPUs (AMD EPYC).", "UppASD, classical Heisenberg Monte Carlo temperature scan with the model's ground state (6 spins and 582 couplings per cell, supercells of some thousands of spins): 1.7 min on 16 vCPUs (AMD EPYC).", "Together these used 4.4 vCPU-hours."]}}